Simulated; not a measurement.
{"formula": "GdCd2", "space_group": "P6/mmm", "property": "relaxed structure and formation energy", "method": {"name": "r²SCAN", "program": "dft", "known_error": "On alloys and other crystals with few anions or none in our tests, it missed measured formation enthalpies by 0.05 eV per atom and volumes by 1.5% on average. Its competing phases and elements may have used one too. Put on one zero, their energies agreed within 0.13 meV per atom in nine of ten, but about one magnetic run in fifty ended in another state."}, "notes": ["A learned potential took the relaxation's first steps, and DFT finished it. No distortion of lower symmetry was looked for, except any that an order of spins or orbitals brings, so the crystal may be unstable against one.", "The hull is built from a list of measured and predicted phases of these elements, in the same method. Most of those were relaxed by a learned potential and then loosely by DFT, which in a few left the potential's cell as it was.", "The states at the Fermi level are averaged over about 0.1 eV.", "The formation energy is relative to ferromagnetic hcp Gd and hcp Cd.", "Our list of phases has no other structure of this formula, so none was compared.", "r²SCAN can choose the wrong magnetic order in a metal."], "structure": {"cell": {"a": 4.962, "c": 3.464}, "sites": [["Gd", "1a", 0, 0, 0], ["Cd", "2d", "1/3", "2/3", 0.5]], "relaxed_in": "r²SCAN", "before_relaxation": {"source": "a calculated one from the Materials Project", "space_group": "P6/mmm", "cell": {"a": 4.965, "c": 3.481}, "sites": [["Gd", "1a", 0, 0, 0], ["Cd", "2d", "1/3", "2/3", 0.5]]}}, "values": {"formation_energy_eV_per_atom": -0.369, "energy_above_hull_meV_per_atom": 0, "cohesive_energy_eV_per_atom": 2.42, "band_gap_eV": 0.0, "states_at_fermi_level_per_eV_per_atom": 0.61, "unenhanced_sommerfeld_coefficient_mJ_per_K2_per_mol_of_atoms": 1.45, "density_g_per_cm3": 8.59, "volume_Å3_per_atom": 24.62, "magnetic_order": "ferromagnetic", "kind_of_order_is_decided_in_this_method": true, "net_moment_μB_per_formula_unit": 7.74, "dimensions_of_bonding": 3, "is_polar": false, "nearest_neighbours_Å": {"Cd–Cd": 2.86, "Gd–Cd": 3.35}, "neighbours": {"Gd": "12 Cd at 3.35 Å and 2 Gd at 3.46 Å", "Cd": "5 Cd (3 at 2.86 and 2 at 3.46 Å) and 6 Gd at 3.35 Å"}, "lowest_mixture_of_other_formulas": [{"formula": "GdCd3", "space_group": "P6_3/mmc", "share_of_atoms": 0.667, "formation_energy_eV_per_atom": -0.303, "structure_is_from": "the Materials Project"}, {"formula": "GdCd", "space_group": "Pm-3m", "share_of_atoms": 0.333, "formation_energy_eV_per_atom": -0.36, "structure_is_from": "the Materials Project"}], "energy_above_that_mixture_meV_per_atom": -47}, "notes_on_the_results": {"notes": ["The relaxed crystal is itself among the listed phases, one from the Materials Project, and the Materials Project or the COD lists a sample in its space group."]}, "run_times": {"relaxation_and_ground_state": ["r²SCAN single point, 10 runs (spin-polarised): from 6 s (3 atoms, 175 k-points) to 17 s (12 atoms, 120 k-points, light settings) on 4 vCPUs (AMD EPYC), summing to 79 s.", "r²SCAN single point, 3 runs (spin-polarised): from 10 s (12 atoms, 144 k-points, light settings) to 40 s (12 atoms, 912 k-points) on 16 vCPUs (AMD EPYC), summing to 69 s.", "r²SCAN relaxation (3 atoms, 704 k-points, spin-polarised, 5 steps): 11 s on 4 vCPUs (AMD EPYC).", "r²SCAN relaxation, 4 runs (spin-polarised): from 15 s (3 atoms, 3,724 k-points, 6 steps) to 30 s (6 atoms, 1,824 k-points, 5 steps) on 16 vCPUs (AMD EPYC), summing to 82 s.", "r²SCAN single point with band energies (3 atoms, 3,648 k-points, bands at 234 k-points, spin-polarised): 28 s on 4 vCPUs (AMD EPYC).", "Together these used 48 vCPU-minutes."]}}